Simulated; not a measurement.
{"series": "Responses to fields and strains: AlN with n Mg on cation sites and n Zr on cation sites, in a cell of 48 formula units, as a film at -3% strain", "what_changes": "the number n", "about": "These values are gathered from the members' own records, and the series may have further members that aren't given here. A pair of members is compared in the methods that have both. The methods disagree on it if two put it in opposite orders, each by more than any stated margin, and it's otherwise too close to tell if one is within that margin. Signs are counted likewise. A percentage is null where the mean size is within the margin. Agreement between methods doesn't show that they're right.", "quantities": [{"quantity": "the wurtzite phase's static permittivity along c", "methods_and_checks": ["DFT, for one domain at 0 K, from structures that the learned potential PET-MAD proposed. Each functional has its own relaxations. Against measurements, the static permittivity of stress-free cells in r²SCAN+rVV10 had errors of −35 to +15% (9 values) in AlN and its alloys."], "members": [{"member": "n = 0 (Al48N48)", "r²SCAN+rVV10": 8.66, "r²SCAN": 8.69, "PBEsol": 9.24, "LDA": 9.0}, {"member": "n = 4 (Al40Mg4Zr4N48)", "r²SCAN+rVV10": 10.3, "r²SCAN": 10.35, "PBEsol": 11.03, "LDA": 10.77}, {"member": "n = 8 (Al32Mg8Zr8N48)", "r²SCAN+rVV10": 11.61, "r²SCAN": 11.59, "PBEsol": 12.39, "LDA": 12.26}], "agreement": {"margin": 0.05, "all methods": {"on_each_member's_sign": {"agree": 3, "disagree": 0}, "on_each_pair's_order": {"agree": 3, "disagree": 0}}, "r²SCAN against r²SCAN+rVV10": {"on_each_member's_sign": {"agree": 3, "disagree": 0}, "on_each_pair's_order": {"agree": 3, "disagree": 0}, "mean_difference": 0.02, "mean_absolute_difference_as_percent_of_the_mean_size": 0.3, "mean_absolute_difference_in_changes_between_members_as_percent_of_their_mean_size": 2.4}, "PBEsol against r²SCAN+rVV10": {"on_each_member's_sign": {"agree": 3, "disagree": 0}, "on_each_pair's_order": {"agree": 3, "disagree": 0}, "mean_difference": 0.697, "mean_absolute_difference_as_percent_of_the_mean_size": 6.8, "mean_absolute_difference_in_changes_between_members_as_percent_of_their_mean_size": 6.8}, "LDA against r²SCAN+rVV10": {"on_each_member's_sign": {"agree": 3, "disagree": 0}, "on_each_pair's_order": {"agree": 3, "disagree": 0}, "mean_difference": 0.487, "mean_absolute_difference_as_percent_of_the_mean_size": 4.8, "mean_absolute_difference_in_changes_between_members_as_percent_of_their_mean_size": 10.5}}}, {"quantity": "the wurtzite phase's e33, in C/m²", "methods_and_checks": ["DFT, for one domain at 0 K, from structures that the learned potential PET-MAD proposed. Each functional has its own relaxations. Against measurements, the constants e of stress-free cells in r²SCAN+rVV10 had errors of −13 to +24% (14 values) in AlN and its alloys."], "members": [{"member": "n = 0 (Al48N48)", "r²SCAN+rVV10": 1.03, "r²SCAN": 0.98, "PBEsol": 1.08, "LDA": 1.14}, {"member": "n = 4 (Al40Mg4Zr4N48)", "r²SCAN+rVV10": 1.29, "r²SCAN": 1.25, "PBEsol": 1.36, "LDA": 1.43}, {"member": "n = 8 (Al32Mg8Zr8N48)", "r²SCAN+rVV10": 1.58, "r²SCAN": 1.51, "PBEsol": 1.65, "LDA": 1.75}], "agreement": {"margin": 0.015, "all methods": {"on_each_member's_sign": {"agree": 3, "disagree": 0}, "on_each_pair's_order": {"agree": 3, "disagree": 0}}, "r²SCAN against r²SCAN+rVV10": {"on_each_member's_sign": {"agree": 3, "disagree": 0}, "on_each_pair's_order": {"agree": 3, "disagree": 0}, "mean_difference": -0.0533, "mean_absolute_difference_as_percent_of_the_mean_size": 4.1, "mean_absolute_difference_in_changes_between_members_as_percent_of_their_mean_size": 5.5}, "PBEsol against r²SCAN+rVV10": {"on_each_member's_sign": {"agree": 3, "disagree": 0}, "on_each_pair's_order": {"agree": 3, "disagree": 0}, "mean_difference": 0.0633, "mean_absolute_difference_as_percent_of_the_mean_size": 4.9, "mean_absolute_difference_in_changes_between_members_as_percent_of_their_mean_size": 3.6}, "LDA against r²SCAN+rVV10": {"on_each_member's_sign": {"agree": 3, "disagree": 0}, "on_each_pair's_order": {"agree": 3, "disagree": 0}, "mean_difference": 0.14, "mean_absolute_difference_as_percent_of_the_mean_size": 10.8, "mean_absolute_difference_in_changes_between_members_as_percent_of_their_mean_size": 10.9}}}, {"quantity": "the wurtzite phase's d33 with its plane clamped, in pm/V", "methods_and_checks": ["DFT, for one domain at 0 K, from structures that the learned potential PET-MAD proposed. Each functional has its own relaxations. Against measurements, the constants d of stress-free cells in r²SCAN+rVV10 had errors of −22 to +28% (9 values) in AlN and its alloys."], "members": [{"member": "n = 0 (Al48N48)", "r²SCAN+rVV10": 2.17, "r²SCAN": 2.08, "PBEsol": 2.45, "LDA": 2.47}, {"member": "n = 4 (Al40Mg4Zr4N48)", "r²SCAN+rVV10": 3.36, "r²SCAN": 3.25, "PBEsol": 3.81, "LDA": 3.84}, {"member": "n = 8 (Al32Mg8Zr8N48)", "r²SCAN+rVV10": 5.09, "r²SCAN": 4.9, "PBEsol": 5.81, "LDA": 5.87}], "agreement": {"margin": 0.05, "all methods": {"on_each_member's_sign": {"agree": 3, "disagree": 0}, "on_each_pair's_order": {"agree": 3, "disagree": 0}}, "r²SCAN against r²SCAN+rVV10": {"on_each_member's_sign": {"agree": 3, "disagree": 0}, "on_each_pair's_order": {"agree": 3, "disagree": 0}, "mean_difference": -0.13, "mean_absolute_difference_as_percent_of_the_mean_size": 3.7, "mean_absolute_difference_in_changes_between_members_as_percent_of_their_mean_size": 3.4}, "PBEsol against r²SCAN+rVV10": {"on_each_member's_sign": {"agree": 3, "disagree": 0}, "on_each_pair's_order": {"agree": 3, "disagree": 0}, "mean_difference": 0.483, "mean_absolute_difference_as_percent_of_the_mean_size": 13.7, "mean_absolute_difference_in_changes_between_members_as_percent_of_their_mean_size": 15.1}, "LDA against r²SCAN+rVV10": {"on_each_member's_sign": {"agree": 3, "disagree": 0}, "on_each_pair's_order": {"agree": 3, "disagree": 0}, "mean_difference": 0.52, "mean_absolute_difference_as_percent_of_the_mean_size": 14.7, "mean_absolute_difference_in_changes_between_members_as_percent_of_their_mean_size": 16.4}}}, {"quantity": "the wurtzite phase's thickness coupling kt², in %", "methods_and_checks": ["DFT, for one domain at 0 K, from structures that the learned potential PET-MAD proposed. Each functional has its own relaxations. Against measurements, the coupling of stress-free cells in r²SCAN+rVV10 had errors of −4 to +94% (7 values) in AlN and its alloys."], "members": [{"member": "n = 0 (Al48N48)", "r²SCAN+rVV10": 2.8, "r²SCAN": 2.6, "PBEsol": 3.1, "LDA": 3.4}, {"member": "n = 4 (Al40Mg4Zr4N48)", "r²SCAN+rVV10": 4.6, "r²SCAN": 4.2, "PBEsol": 5.0, "LDA": 5.5}, {"member": "n = 8 (Al32Mg8Zr8N48)", "r²SCAN+rVV10": 7.2, "r²SCAN": 6.7, "PBEsol": 8.0, "LDA": 8.6}], "agreement": {"margin": 0.15, "all methods": {"on_each_member's_sign": {"agree": 3, "disagree": 0}, "on_each_pair's_order": {"agree": 3, "disagree": 0}}, "r²SCAN against r²SCAN+rVV10": {"on_each_member's_sign": {"agree": 3, "disagree": 0}, "on_each_pair's_order": {"agree": 3, "disagree": 0}, "mean_difference": -0.367, "mean_absolute_difference_as_percent_of_the_mean_size": 7.5, "mean_absolute_difference_in_changes_between_members_as_percent_of_their_mean_size": 6.8}, "PBEsol against r²SCAN+rVV10": {"on_each_member's_sign": {"agree": 3, "disagree": 0}, "on_each_pair's_order": {"agree": 3, "disagree": 0}, "mean_difference": 0.5, "mean_absolute_difference_as_percent_of_the_mean_size": 10.3, "mean_absolute_difference_in_changes_between_members_as_percent_of_their_mean_size": 11.4}, "LDA against r²SCAN+rVV10": {"on_each_member's_sign": {"agree": 3, "disagree": 0}, "on_each_pair's_order": {"agree": 3, "disagree": 0}, "mean_difference": 0.967, "mean_absolute_difference_as_percent_of_the_mean_size": 19.9, "mean_absolute_difference_in_changes_between_members_as_percent_of_their_mean_size": 18.2}}}, {"quantity": "the wurtzite phase's C33, in GPa", "methods_and_checks": ["DFT, for one domain at 0 K, from structures that the learned potential PET-MAD proposed. Each functional has its own relaxations. Against measurements, the stiffness of stress-free cells in r²SCAN+rVV10 had errors of −16 to +14% (19 values) in AlN and its alloys."], "members": [{"member": "n = 0 (Al48N48)", "r²SCAN+rVV10": 475.0, "r²SCAN": 473.0, "PBEsol": 441.0, "LDA": 463.0}, {"member": "n = 4 (Al40Mg4Zr4N48)", "r²SCAN+rVV10": 385.0, "r²SCAN": 384.0, "PBEsol": 357.0, "LDA": 373.0}, {"member": "n = 8 (Al32Mg8Zr8N48)", "r²SCAN+rVV10": 310.0, "r²SCAN": 309.0, "PBEsol": 284.0, "LDA": 298.0}], "agreement": {"margin": 1.5, "all methods": {"on_each_member's_sign": {"agree": 3, "disagree": 0}, "on_each_pair's_order": {"agree": 3, "disagree": 0}}, "r²SCAN against r²SCAN+rVV10": {"on_each_member's_sign": {"agree": 3, "disagree": 0}, "on_each_pair's_order": {"agree": 3, "disagree": 0}, "mean_difference": -1.33, "mean_absolute_difference_as_percent_of_the_mean_size": 0.3, "mean_absolute_difference_in_changes_between_members_as_percent_of_their_mean_size": 0.6}, "PBEsol against r²SCAN+rVV10": {"on_each_member's_sign": {"agree": 3, "disagree": 0}, "on_each_pair's_order": {"agree": 3, "disagree": 0}, "mean_difference": -29.3, "mean_absolute_difference_as_percent_of_the_mean_size": 7.5, "mean_absolute_difference_in_changes_between_members_as_percent_of_their_mean_size": 4.8}, "LDA against r²SCAN+rVV10": {"on_each_member's_sign": {"agree": 3, "disagree": 0}, "on_each_pair's_order": {"agree": 3, "disagree": 0}, "mean_difference": -12.0, "mean_absolute_difference_as_percent_of_the_mean_size": 3.1, "mean_absolute_difference_in_changes_between_members_as_percent_of_their_mean_size": 0.0}}}]}